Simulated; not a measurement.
{"formula": "C8H12MnN2O4S", "space_group": "Pmc2_1", "property": "phonon spectrum", "method": {"name": "harmonic phonons by finite displacements in r²SCAN+rVV10", "program": "Our DFT code for the forces and phonopy 4.13 for the interpolation, with our own scripts for the force constants and sums", "known_error": "In our tests of r²SCAN, 11 of 136 crystals with a measured structure had an imaginary mode, and in 7 crystals whose lowest mode was at 20i to 73i cm⁻¹, VASP's lay within 9 cm⁻¹ of it."}, "notes": ["The LO–TO splitting is from Born charges and ε∞ found by perturbation theory in our DFT code with PBEsol+U, on the crystal as relaxed in PBEsol+U, with a U of 3.9 eV on Mn, so the longitudinal modes and the highest frequency are less sure than the rest.", "The optical frequencies at Γ are without the shift of the longitudinal modes.", "The zone's boundary is listed only where a wave doubles the cell.", "A negative frequency is an imaginary one.", "Wavevectors q are in the reciprocal axes of the conventional cell.", "The remaining notes are on the crystal's structure and ground state.", "Without a U, the gap in r²SCAN+rVV10 of a compound with moments on an open d shell can be several times too narrow.", "r²SCAN+rVV10 can choose the wrong magnetic order, or give one to a crystal that really has none."], "caution": "Some of these results are doubtful; see the notes after them.", "values": {"has_imaginary_modes": null, "highest_frequency_cm-1": 3506, "optical_frequencies_at_gamma_cm-1": [28, 35, 43, 47, 57, 68, 70, 86, 91, 95, 98, 99, 105, 114, 117, 124, 127, 127, 142, 145, 145, 151, 154, 162, 182, 189, 194, 201, 201, 221, 235, 240, 241, 245, 272, 295, 301, 374, 377, 406, 413, 431, 434, 449, 451, 482, 483, 484, 490, 508, 509, 554, 567, 575, 592, 596, 603, 610, 613, 619, 622, 635, 635, 641, 643, 714, 716, 752, 754, 789, 793, 881, 883, 888, 890, 894, 897, 941, 945, 946, 949, 976, 976, 1000, 1000, 1014, 1015, 1043, 1051, 1054, 1055, 1062, 1085, 1088, 1095, 1113, 1115, 1118, 1129, 1131, 1139, 1153, 1154, 1168, 1169, 1176, 1177, 1181, 1188, 1200, 1203, 1262, 1263, 1315, 1317, 1352, 1358, 1359, 1361, 1368, 1368, 1371, 1376, 1396, 1396, 1454, 1454, 1455, 1456, 1466, 1468, 1518, 1519, 1615, 1616, 1621, 1624, 1624, 1633, 1637, 1638, 3014, 3014, 3015, 3016, 3061, 3061, 3061, 3061, 3131, 3131, 3133, 3134, 3139, 3139, 3156, 3156, 3432, 3432, 3435, 3436, 3502, 3503, 3504, 3505], "highest_longitudinal_frequency_at_gamma_cm-1": 3506, "frequencies_at_zone_boundary_cm-1": {"q = (1/2, 1/2, 0)": [-36, -24, 48, 50, 64, 67, 68, 78, 81, 85, 86, 86, 94, 103, 105, 112, 112, 117, 121, 124, 137, 138, 143, 146, 155, 158, 159, 165, 170, 186, 201, 201, 207, 228, 230, 239, 273, 274, 275, 293, 376, 376, 409, 417, 434, 434, 448, 449, 481, 484, 488, 504, 512, 514, 560, 571, 572, 583, 585, 598, 607, 613, 617, 619, 635, 639, 643, 643, 715, 716, 750, 752, 782, 786, 881, 882, 885, 887, 898, 898, 940, 943, 952, 954, 974, 976, 999, 1001, 1014, 1014, 1038, 1039, 1048, 1056, 1067, 1089, 1091, 1092, 1110, 1113, 1122, 1139, 1145, 1146, 1156, 1160, 1172, 1174, 1176, 1177, 1184, 1188, 1202, 1202, 1262, 1264, 1315, 1317, 1355, 1356, 1360, 1363, 1367, 1370, 1371, 1373, 1398, 1399, 1455, 1456, 1458, 1459, 1466, 1467, 1520, 1522, 1616, 1617, 1622, 1628, 1628, 1636, 1636, 1638, 3015, 3015, 3016, 3016, 3060, 3060, 3060, 3061, 3131, 3131, 3133, 3134, 3139, 3139, 3156, 3156, 3433, 3433, 3437, 3438, 3502, 3503, 3505, 3505], "q = (0, 1/2, 0)": [-27, 23, 29, 29, 53, 60, 67, 75, 77, 85, 86, 89, 89, 91, 98, 99, 110, 117, 126, 126, 132, 134, 138, 138, 148, 153, 171, 179, 191, 191, 198, 200, 204, 229, 233, 234, 265, 273, 288, 297, 375, 375, 411, 416, 433, 435, 449, 450, 482, 483, 488, 504, 512, 514, 560, 571, 572, 584, 585, 599, 609, 613, 618, 622, 634, 634, 639, 643, 716, 716, 751, 753, 783, 787, 878, 884, 884, 887, 896, 896, 943, 946, 950, 952, 974, 976, 999, 1001, 1014, 1014, 1043, 1048, 1051, 1052, 1058, 1074, 1099, 1108, 1110, 1111, 1128, 1131, 1132, 1145, 1161, 1163, 1170, 1171, 1176, 1177, 1186, 1190, 1201, 1202, 1263, 1264, 1315, 1317, 1356, 1357, 1357, 1362, 1366, 1368, 1373, 1379, 1396, 1396, 1455, 1456, 1457, 1460, 1466, 1467, 1520, 1522, 1616, 1617, 1621, 1627, 1628, 1636, 1637, 1638, 3015, 3015, 3016, 3016, 3060, 3060, 3060, 3061, 3131, 3131, 3133, 3133, 3139, 3139, 3156, 3156, 3433, 3433, 3437, 3439, 3502, 3503, 3505, 3505], "q = (1/2, 1/2, 1/2)": [-20, -20, 52, 52, 64, 64, 69, 69, 82, 82, 83, 83, 101, 101, 112, 112, 114, 114, 124, 124, 128, 128, 152, 152, 159, 159, 165, 165, 179, 179, 201, 201, 216, 216, 233, 233, 274, 274, 281, 281, 376, 376, 413, 413, 434, 434, 449, 449, 482, 482, 497, 497, 513, 513, 564, 564, 578, 578, 593, 593, 607, 607, 618, 618, 639, 639, 643, 643, 715, 715, 751, 751, 784, 784, 883, 883, 884, 884, 898, 898, 942, 942, 953, 953, 975, 975, 1000, 1000, 1014, 1014, 1039, 1039, 1051, 1051, 1080, 1080, 1092, 1092, 1111, 1111, 1130, 1130, 1145, 1145, 1158, 1158, 1173, 1173, 1177, 1177, 1185, 1185, 1202, 1202, 1263, 1263, 1316, 1316, 1355, 1355, 1362, 1362, 1369, 1369, 1372, 1372, 1398, 1398, 1456, 1456, 1457, 1457, 1466, 1466, 1521, 1521, 1616, 1616, 1625, 1625, 1632, 1632, 1637, 1637, 3016, 3016, 3016, 3016, 3061, 3061, 3061, 3061, 3131, 3131, 3133, 3133, 3139, 3139, 3156, 3156, 3433, 3433, 3438, 3438, 3503, 3503, 3505, 3505], "q = (1/2, 0, 0)": [15, 18, 25, 37, 39, 42, 57, 63, 73, 78, 86, 97, 98, 103, 103, 117, 122, 125, 126, 127, 135, 136, 137, 143, 146, 160, 166, 171, 182, 195, 200, 201, 226, 239, 240, 246, 250, 276, 277, 289, 379, 380, 406, 413, 430, 434, 448, 448, 482, 483, 486, 490, 508, 509, 553, 568, 573, 596, 597, 603, 609, 613, 616, 621, 636, 639, 645, 646, 714, 716, 750, 753, 788, 792, 880, 885, 887, 893, 896, 900, 941, 944, 948, 949, 976, 976, 1000, 1001, 1014, 1014, 1039, 1052, 1054, 1061, 1069, 1085, 1092, 1094, 1102, 1114, 1126, 1135, 1145, 1146, 1152, 1152, 1170, 1176, 1177, 1177, 1177, 1187, 1201, 1203, 1262, 1263, 1316, 1317, 1352, 1357, 1361, 1362, 1368, 1369, 1369, 1372, 1397, 1398, 1454, 1454, 1455, 1456, 1466, 1467, 1518, 1519, 1615, 1615, 1622, 1623, 1625, 1633, 1638, 1638, 3014, 3014, 3015, 3016, 3061, 3061, 3061, 3061, 3131, 3131, 3133, 3134, 3139, 3139, 3156, 3156, 3433, 3433, 3435, 3435, 3503, 3504, 3504, 3505], "q = (0, 1/2, 1/2)": [15, 15, 42, 42, 55, 55, 68, 68, 72, 72, 90, 90, 91, 91, 99, 99, 115, 115, 122, 122, 129, 129, 143, 143, 162, 162, 172, 172, 191, 191, 200, 200, 215, 215, 231, 231, 273, 273, 287, 287, 375, 375, 413, 413, 434, 434, 449, 449, 483, 483, 497, 497, 513, 513, 564, 564, 578, 578, 593, 593, 608, 608, 621, 621, 634, 634, 642, 642, 716, 716, 753, 753, 785, 785, 881, 881, 885, 885, 896, 896, 944, 944, 951, 951, 975, 975, 1000, 1000, 1014, 1014, 1045, 1045, 1051, 1051, 1068, 1068, 1104, 1104, 1108, 1108, 1130, 1130, 1139, 1139, 1162, 1162, 1171, 1171, 1177, 1177, 1188, 1188, 1201, 1201, 1264, 1264, 1316, 1316, 1357, 1357, 1360, 1360, 1367, 1367, 1376, 1376, 1396, 1396, 1456, 1456, 1458, 1458, 1467, 1467, 1521, 1521, 1617, 1617, 1624, 1624, 1633, 1633, 1637, 1637, 3016, 3016, 3016, 3016, 3061, 3061, 3061, 3061, 3131, 3131, 3133, 3133, 3139, 3139, 3156, 3156, 3433, 3433, 3438, 3438, 3503, 3503, 3505, 3505], "q = (0, 0, 1/2)": [25, 25, 35, 35, 40, 40, 55, 55, 75, 75, 91, 91, 94, 94, 105, 105, 112, 112, 125, 125, 129, 129, 142, 142, 151, 151, 170, 170, 191, 191, 202, 202, 240, 240, 243, 243, 263, 263, 298, 298, 376, 376, 409, 409, 433, 433, 451, 451, 482, 482, 488, 488, 508, 508, 562, 562, 588, 588, 603, 603, 609, 609, 621, 621, 635, 635, 642, 642, 715, 715, 754, 754, 791, 791, 885, 885, 887, 887, 896, 896, 944, 944, 948, 948, 976, 976, 1000, 1000, 1014, 1014, 1046, 1046, 1053, 1053, 1086, 1086, 1094, 1094, 1116, 1116, 1129, 1129, 1133, 1133, 1153, 1153, 1168, 1168, 1177, 1177, 1185, 1185, 1201, 1201, 1263, 1263, 1316, 1316, 1356, 1356, 1360, 1360, 1368, 1368, 1373, 1373, 1396, 1396, 1454, 1454, 1456, 1456, 1467, 1467, 1519, 1519, 1616, 1616, 1622, 1622, 1630, 1630, 1638, 1638, 3015, 3015, 3016, 3016, 3061, 3061, 3061, 3061, 3131, 3131, 3133, 3133, 3139, 3139, 3156, 3156, 3432, 3432, 3436, 3436, 3503, 3503, 3505, 3505], "q = (1/2, 0, 1/2)": [36, 36, 36, 36, 52, 52, 58, 58, 82, 82, 84, 84, 94, 94, 119, 119, 120, 120, 128, 128, 130, 130, 143, 143, 143, 143, 170, 170, 186, 186, 201, 201, 238, 238, 244, 244, 275, 275, 276, 276, 380, 380, 410, 410, 432, 432, 448, 448, 483, 483, 488, 488, 509, 509, 561, 561, 586, 586, 603, 603, 610, 610, 619, 619, 638, 638, 645, 645, 715, 715, 751, 751, 790, 790, 883, 883, 889, 889, 897, 897, 943, 943, 949, 949, 976, 976, 1000, 1000, 1014, 1014, 1043, 1043, 1054, 1054, 1087, 1087, 1093, 1093, 1117, 1117, 1121, 1121, 1145, 1145, 1149, 1149, 1172, 1172, 1177, 1177, 1182, 1182, 1202, 1202, 1262, 1262, 1317, 1317, 1355, 1355, 1362, 1362, 1368, 1368, 1370, 1370, 1398, 1398, 1454, 1454, 1456, 1456, 1467, 1467, 1519, 1519, 1615, 1615, 1623, 1623, 1630, 1630, 1638, 1638, 3015, 3015, 3015, 3015, 3061, 3061, 3061, 3061, 3131, 3131, 3133, 3133, 3139, 3139, 3156, 3156, 3433, 3433, 3435, 3435, 3503, 3503, 3504, 3504]}, "dispersion_cm-1": {"(ζ, 0, 0)": {"ζ = 0": [0, 0, 0, 28, 36, 43, 47, 57, 68, 70, 86, 91, 95, 99, 103, 105, 114, "…", 3436, 3502, 3504, 3504, 3505], "ζ = 1/4*": [8, 11, 28, 38, 38, 41, 57, 62, 68, 76, 81, 82, 97, 102, 107, "…", 3436, 3503, 3504, 3504, 3505], "ζ = 1/2": [15, 18, 25, 37, 39, 42, 57, 63, 73, 78, 86, 97, 98, 103, 103, "…", 3435, 3503, 3503, 3504, 3505]}, "(0, ζ, 0)": {"ζ = 0": [0, 0, 0, 28, 35, 43, 47, 57, 68, 70, 86, 91, 95, 98, 100, 105, 114, "…", 3438, 3502, 3503, 3505, 3506], "ζ = 1/4*": [18, 22, 35, 44, 47, 58, 59, 68, 70, 73, 86, 90, 91, 93, 95, "…", 3439, 3502, 3503, 3505, 3506], "ζ = 1/2": [-27, 23, 29, 29, 53, 60, 67, 75, 77, 85, 86, 89, 89, 91, 98, "…", 3439, 3502, 3503, 3505, 3505]}, "(0, 0, ζ)": {"ζ = 0": [0, 0, 0, 28, 35, 43, 47, 57, 68, 73, 86, 91, 95, 98, 99, 105, 114, "…", 3437, 3502, 3503, 3504, 3505], "ζ = 1/4*": [13, 26, 28, 34, 34, 45, 46, 53, 70, 80, 83, 92, 96, 98, 98, "…", 3436, 3503, 3503, 3504, 3505], "ζ = 1/2": [25, 25, 35, 35, 40, 40, 55, 55, 75, 75, 91, 91, 94, 94, 105, 105, 112, 112, 125, 125, 129, 129, 142, 142, 151, 151, 170, 170, 191, 191, "…", 3156, 3156, 3432, 3432, 3436, 3436, 3503, 3503, 3505, 3505]}}, "density_of_states": {"bin_width_cm-1": 200, "percent_of_modes": [18, 7, 10, 9, 8, 15, 10, 5, 5, 0, 0, 0, 0, 0, 0, 10, 0, 5], "percent_imaginary": 0.3}, "mean_frequency_cm-1": null, "zero_point_energy_meV_per_atom": null, "vibrational_entropy_J_per_K_mol_atoms": null, "isochoric_heat_capacity_J_per_K_mol_atoms": null}, "structure": {"cell": {"a": 10.991, "b": 4.852, "c": 9.663}, "sites": [["N", "4c", 0.3374, 0.0652, 0], ["H", "2a", 0, 0.1215, 0.3566], ["H", "2a", 0, 0.3897, 0.7108], ["H", "4c", 0.1951, 0.4271, 0.1248], ["H", "4c", 0.2122, 0.1989, 0.4053], ["H", "4c", 0.2405, 0.111, 0.8181], ["H", "4c", 0.326, -0.0134, 0.6012], ["H", "4c", 0.3607, 0.2685, 0.0009], ["Mn", "2b", 0.5, 0.1445, 0.4194], ["C", "2a", 0, 0.0424, 0.9333], ["C", "2a", 0, 0.451, 0.1319], ["C", "4c", 0.1107, 0.143, 0.9818], ["C", "4c", 0.1102, 0.349, 0.0825], ["C", "4c", 0.2253, 0.0223, 0.9209], ["O", "2b", 0.5, 0.1188, 0.7422], ["O", "2b", 0.5, 0.4709, 0.5696], ["O", "4c", 0.3911, 0.4503, 0.2855], ["S", "2b", 0.5, 0.4218, 0.7218]], "relaxed_in": "r²SCAN+rVV10", "starting_structure": "a measured one from the Crystallography Open Database"}, "ground_state": {"method": "r²SCAN+rVV10", "program": "our DFT code", "energy_above_hull_meV_per_atom": 146, "magnetic_order": "antiferromagnetic"}, "notes_on_the_results": {"notes": ["The force constants are from frozen waves at 8 distinct wavevectors, on a superlattice that is at least 9 Å across. One more wave was calculated, where the interpolation was imaginary.", "It isn't settled whether any mode is imaginary. The lowest calculated mode is 36i cm⁻¹ at q = (1/2, 1/2, 0). That mode's stiffness is within the calculation's noise of zero. It has 32% of its kinetic energy on C, 28% on H, 27% on O and 11% on N. H moves furthest.", "The sums over the modes don't count as values, since they need every mode to be real, which is in doubt. With every imaginary mode, which is 0.3% of all, taken as a real one of the same size, the sums over the zone give a mean frequency of 1119 cm⁻¹, a zero-point energy of 208.1 meV per atom, and at 298 K an entropy of 11.2 and a heat capacity of 9.7 J/(K·mol of atoms). The lowest gap in the spectrum runs from 309 to 374 cm⁻¹.", "The forces are those of its calculated antiferromagnetic order at 0 K.", "The dispersion's lines are in the reciprocal axes of the conventional cell, and run from Γ up to the wave that doubles the primitive cell. A point with * is interpolated, which is least sure for the lowest branches, and can make a real mode imaginary. At ζ = 0 the longitudinal modes have their shift for that direction. On a superlattice under 10 Å across, a low mode with * can be off by half or more, as one was in our test of HfVGe. Here the interpolation may well make the lowest modes too soft. Only the lowest and the highest modes are listed, and … stands for the rest."]}, "run_times": {"this_property": ["Our DFT code, r²SCAN+rVV10 single point, 400 runs (spin-polarised): from 19 s (112 atoms, 16 k-points) to 3.4 min (224 atoms, 8 k-points) on 16 vCPUs, summing to 7.8 h.", "Our DFT code, r²SCAN+rVV10 single point, 42 runs (448 atoms, 9 k-points, spin-polarised): 1.7 to 3.0 min each on 32 vCPUs, summing to 1.7 h.", "Our DFT code, PBEsol+U single point, 2 runs (112 atoms, spin-polarised): 17 s (16 k-points) and 24 s (36 k-points) on 16 vCPUs (AMD EPYC).", "Our DFT code, PBEsol+U relaxation (112 atoms, 16 k-points, spin-polarised, 11 steps): 58 s on 16 vCPUs (AMD EPYC).", "Our DFT code, PBEsol+U single point with band energies, 2 runs (112 atoms, 36 k-points, spin-polarised): 91 s (bands at 26 k-points) and 2.3 min (bands at 54 k-points) on 16 vCPUs.", "Our DFT code, PBEsol+U DFPT permittivity and Born charges with their ground state (112 atoms, 16 k-points, further k-points of its own for the field's response, spin-polarised): 3.8 min on 16 vCPUs (Intel Xeon).", "phonopy, phonon spectrum and thermal properties from given force constants (56 atoms): 15 s on 4 vCPUs (AMD EPYC).", "phonopy, phonon density of states from given force constants (56 atoms): 6 s on 4 vCPUs (AMD EPYC).", "phonopy, phonon dispersion from given force constants (56 atoms): 3 s on 4 vCPUs (AMD EPYC).", "Together these used 182 vCPU-hours."]}}